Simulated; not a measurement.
{"step": "Al(CH3)F* → Al(CH3)* + F*", "face": "Rh(100)", "about": "Part of a network of reactions for the thermal atomic layer deposition of Rh on itself. The slab was cut from the crystal at rev-vdW-DF2's lattice (a = 3.811 Å), and is 7.6 Å thick, with its lowest 60% of atoms held. In rev-vdW-DF2 its surface energy is 14% above that of the lowest face that was tried, (111). In rev-vdW-DF2's tests of this slab with Cl, CO and an adatom, a finer k-mesh than the energies' moved an energy of adsorption by up to 0.01 eV (0.6%), a wider cell (where the site was the same) by 0.007 eV (0.4%), and more held layers by 0.02 eV (1.1%), where the percentages are of those energies' mean size.", "method": "Plane-wave PAW DFT in our DFT code. rev-vdW-DF2 made the structures and vibrations, from starts that learned potentials proposed, and r²SCAN+rVV10, optB88-vdW and RPBE are single points on those structures. optB88-vdW is close kin to rev-vdW-DF2, so their agreement shows little, and RPBE has no dispersion, so it binds large fragments too weakly. A star marks what is adsorbed. Each fragment is alone in its cell on a clean face, where a film that grows is crowded and rough. Energies are electronic, with no zero-point energy unless they say so. The slab is Rh80, with its lowest 48 atoms held, in a cell of 1.16 nm² by 25 Å, with a dipole correction. Its k-mesh is 2×2 shifted for structures and 3×3 for energies, which are extrapolated from a Gaussian smearing of 0.2 eV. Each energy had a search for lower electronic states. rev-vdW-DF2's also tested for a magnet, and the other methods have spin only where it found one. Wavenumbers are with the slab held still, so by the reduced mass the stretch of a bond to one of its atoms is too low, by up to about half where that atom is much the lighter. Reactants and products are each at their lowest found, and apart, from runs that aren't among those timed here. Atoms count as bonded within 1.22 times the sum of their covalent radii plus 0.1 Å, and hollows of different stacking aren't told apart.", "search": "The learned potential PET-MAD began 18 scans and 40 guesses with the bonds half made, and refined the lowest, which it also tried at 24 other places. Another learned potential climbed from 32 copies of the lowest tops. DFT tried 1 of the lowest paths, and a lower one may exist. Moves between sites and conformers are taken to be faster than the step. One calculator jumped between all these structures, which is the likely cause of any warning on its trajectory's energy.", "known_errors": ["Against 15 barriers of small molecules on Ru, Rh, Ir and NiAl, derived from measurements (three are those of functionals that match molecular beams, one of them RPBE), the mean absolute error was 0.41 eV (46% of the mean size) in rev-vdW-DF2, 0.50 (55%) in r²SCAN+rVV10, 0.35 (39%) in optB88-vdW and 0.16 (18%) in RPBE. On average rev-vdW-DF2 put the 7 from the gas 0.56 eV (77%) too low, the 5 splittings on the surface 0.29 eV (31%) too low and the 3 recombinations 0.28 eV (22%) too high. In rev-vdW-DF2, 29 differences between them of over 0.2 eV (0.87 on average) were 58% off, and 86% had the right sign. So rev-vdW-DF2 missed our pass mark (0.2 eV and 25%, with differences under 50% off and 85% right in sign). RPBE met it. Trends between faces are barely tested. No measured case had a halogen, a precursor or a large ligand, or was on Mo or a silicide.", "In all 26 whole reactions that were checked against tabulated enthalpies (of metal halides, carbonyls and RuO₄), all four methods put the way from the gaseous precursor to the film too far uphill, by a mean 1.6 to 1.9 eV a molecule (47% to 57% of the mean size). Their spread doesn't show this error, and how it's shared among the steps is unknown.", "A random 162 steps were searched again on PET-MAD alone, about three times as hard and from another seed. In rev-vdW-DF2 its top was over 0.1 eV lower (about 14% of a typical barrier) in 24, and that much higher in 11. Only 10 of the lower ones were converged saddles that lead to the products, and those were at most 0.5 eV lower.", "As a test of the program alone, VASP made r²SCAN+rVV10 single points on the same structures for 1099 steps of smaller fragments without spin. Its barriers differed from our DFT code's by a mean 0.004 eV (0.6% of their mean size), and by at most 0.03."], "outcome": "The top is a saddle that was converged on DFT's forces, with a negative curvature along its mode. DFT relaxations from its two sides gave the structures before and after it. Those could stop at 0.05 eV/Å, so either may be a shelf and no true minimum.", "top_above_the_reactants_eV": {"rev-vdW-DF2": 1.05, "r²SCAN+rVV10": 1.17, "optB88-vdW": 0.95, "RPBE": 0.79, "range": "0.38 eV, 38% of their mean size (0.22 eV without RPBE)"}, "reaction_energy_eV": {"rev-vdW-DF2": 0.79, "r²SCAN+rVV10": 0.83, "optB88-vdW": 0.71, "RPBE": 0.55, "range": "0.28 eV, 39% of their mean size (0.12 eV without RPBE)", "signs": "agree"}, "rates": {"about": "By transition-state theory, at kT/h over the highest in free energy of the top and the two sides, with no tunnelling, diffusion or count of equivalent paths. Where two fragments meet, a constant is per site, and is to be multiplied by both coverages. The adsorbate's atoms vibrate harmonically on a rigid slab, with imaginary modes and those under 50 cm⁻¹ raised to that, which understates the entropy of what is loosely bound.", "°C": [200, 300, 400], "forward": {"rev-vdW-DF2_zero_point_change_to_the_top_eV": 0.03, "rev-vdW-DF2_prefactor_over_the_top_at_300_°C_per_s": "1.6e+13", "log10_rate_constant_per_s": {"rev-vdW-DF2": [1.6, 3.7, 5.1], "r²SCAN+rVV10": [0.4, 2.7, 4.3], "optB88-vdW": [2.7, 4.5, 5.8], "RPBE": [4.4, 6.0, 7.1], "range": [4.0, 3.3, 2.8], "range_without_RPBE": [2.3, 1.8, 1.5]}}, "backward": {"rev-vdW-DF2_zero_point_change_to_the_top_eV": -0.01, "rev-vdW-DF2_prefactor_over_the_top_at_300_°C_per_s": "5.5e+12", "log10_rate_constant_per_s": {"rev-vdW-DF2": [10.1, 10.6, 10.9], "r²SCAN+rVV10": [9.2, 9.8, 10.3], "optB88-vdW": [10.2, 10.7, 11.0], "RPBE": [10.3, 10.8, 11.1], "range": [1.1, 1.0, 0.8], "range_without_RPBE": [1.0, 0.9, 0.7]}}}, "in_rev-vdW-DF2": {"apart": {"Al(CH3)F*": "Al to 4 Rh; C to 2 Rh", "Al(CH3)*": "Al to 4 Rh", "F*": "F to 2 Rh"}, "along_the_path": {"before": {"eV_against_the_top_on_the_structures_mesh": -0.74, "parting_Al1–F6_Å": 1.74, "bonded": "Al to 4 Rh; F to 1 Rh"}, "top": {"eV_against_the_top_on_the_structures_mesh": 0.0, "parting_Al1–F6_Å": 2.47, "bonded": "Al to 4 Rh; F to 1 Rh"}, "after": {"eV_against_the_top_on_the_structures_mesh": -0.2, "parting_Al1–F6_Å": 3.24, "bonded": "Al to 4 Rh; F to 2 Rh"}}, "at_the_top": {"bonds_to_the_slab_Å": {"Al1–Rh(s)": [2.52, 2.55, 2.63, 2.65], "F6–Rh(s)": [2.08]}, "own_bonds_Å": {"Al1–C2": 1.95, "C2–H3": 1.1, "C2–H4": 1.1, "C2–H5": 1.1}, "bader_charge_e": 0.63, "bader_charges_e": {"Al1": 1.95, "C2": -0.71, "H3": 0.01, "H4": 0.02, "H5": 0.02, "F6": -0.67}, "work_function_eV": {"clean": 5.37, "with_it": 5.37}, "d_band_centre_of_the_bonded_atoms_when_clean_eV": -1.69, "largest_move_of_a_slab_atom_Å": 0.07, "wavenumbers_cm-1": "193i 61 70 86 93 128 162 225 369 626 633 652 1147 1389 1391 2945 3028 3034", "structure_Å": "Al1 0.00 0.00 1.77; C2 0.05 -0.17 3.71; H3 0.43 -1.15 4.01; H4 0.69 0.62 4.14; H5 -0.97 -0.04 4.12; F6 -1.12 2.20 1.85; Rh(s) -1.40 1.20 0.05; Rh(s) -1.36 -1.47 0.03; Rh(s) 1.35 1.24 -0.01; Rh(s) 1.33 -1.45 0.02"}}, "run_times": ["a search for a fragment's poses with the learned potential PET-MAD (86 atoms): 615 s on 16 vCPUs (AMD EPYC).", "a search for a step's saddles with the learned potential PET-MAD (86 atoms): 542 s on 16 vCPUs (AMD EPYC).", "rev-vdW-DF2 search for a saddle and its ends in our DFT code, with the learned potential PET-MAD choosing the steps (86 atoms): 620 s on 16 vCPUs (AMD EPYC).", "rev-vdW-DF2 relaxation of a slab in our DFT code (80 atoms): 67 s on 16 vCPUs (Intel Xeon).", "rev-vdW-DF2 single point on a slab in our DFT code, with a search for lower electronic states, 3 runs (80 to 86 atoms): 36 to 1,146 s each on 16 vCPUs (AMD EPYC, Intel Xeon).", "r²SCAN+rVV10 single point on a slab in our DFT code, with a search for lower electronic states, 2 runs (80 to 86 atoms): 157 to 477 s each on 16 vCPUs (AMD EPYC).", "optB88-vdW single point on a slab in our DFT code, with a search for lower electronic states, 2 runs (80 to 86 atoms): 75 to 129 s each on 16 vCPUs (AMD EPYC, Intel Xeon).", "RPBE single point on a slab in our DFT code, with a search for lower electronic states, 2 runs (80 to 86 atoms): 81 to 153 s each on 16 vCPUs (Intel Xeon).", "searches for saddles and their ends with a learned potential, and not DFT (86 atoms): 15 s on one shared H100.", "rev-vdW-DF2 force constants of an adsorbate by finite differences in our DFT code (86 atoms): 2,534 s on 16 vCPUs (Intel Xeon)."]}